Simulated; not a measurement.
{"formula": "Ra2Zn2Sb2O", "space_group": "P6_3/mmc", "property": "Mössbauer parameters", "of": {"nucleus": "121Sb"}, "method": {"name": "r²SCAN+rVV10", "program": "dft", "known_error": "In our tests its isomer shifts missed 16 measured ones by 0.5 mm/s on average, and its quadrupole couplings missed 83 measured ones of various elements, three of them Sb's, by 10% in the median."}, "notes": ["The parameters are for atoms at rest. Velocities are for the γ ray of 37.13 keV. The coupling is eQVzz, for the ground level's tabulated quadrupole moment Q of −543 mb (Stone, IAEA, INDC(NDS)-0833, 2021).", "The isomer shift is against InSb, from the density at the nucleus by a straight line that is fitted to the measured shifts of 16 sites. In our tests that line put InSb itself at +0.47 mm/s, and not at zero. How well it ranks similar crystals hasn't been tested.", "Spin–orbit coupling is left out, which can move the gradients at and beside Sb. In our tests it moved some heavy elements' by next to nothing, and Bi's in Bi₂Se₃ by over half.", "The remaining notes are on the crystal's structure and ground state.", "Nearly all the compounds of Ra from which the hull is built are copies of like elements' compounds, so a missing competing phase is likelier than usual.", "The gap of an oxide of Zn, Cd, In or tetravalent Sn in r²SCAN+rVV10 is often half the real one.", "With spin–orbit coupling a gap in r²SCAN+rVV10 is usually too narrow, so it needn't be nearer the real one than the gap without."], "structure": {"cell": {"a": 4.661, "c": 20.528}, "sites": [["Ra", "2a", 0, 0, 0], ["Ra", "2b", 0, 0, 0.25], ["Zn", "4f", "1/3", "2/3", 0.1508], ["Sb", "4f", "1/3", "2/3", 0.6154], ["O", "2c", "1/3", "2/3", 0.25]], "relaxed_in": "r²SCAN+rVV10", "starting_structure": "a guess, made by putting other elements into another crystal's structure, with its cell estimated from like compounds, by learned potentials and a fit to DFT's volumes"}, "values": {"sites": {"Sb": {"isomer_shift_mm_per_s": 1.14, "quadrupole_coupling_mm_per_s": 9.07, "Vzz_1e21_V_per_m2": -20.7, "asymmetry": 0, "Vzz_axis": "along c"}}}, "ground_state": {"method": "r²SCAN+rVV10", "program": "dft", "energy_above_hull_meV_per_atom": 0, "magnetic_order": "none"}, "notes_on_the_results": {"notes": ["By Löwdin's projections, Sb's valence shell holds 1.56 s and 4.14 p electrons, of which the p orbital along the axis of Vzz holds 1.44 electrons, and the two across it 1.35 each on average. These counts move charge from anions to cations, so they compare only between sites with like neighbours, and to about 0.03 electron. In our tests an imbalance of under 0.2 electron followed the gradient poorly. In a few test crystals an s electron was worth about −19 mm/s of shift, and a p electron +1."]}, "run_times": {"this_property": ["r²SCAN+rVV10 single point with electric field gradients (14 atoms, 128 k-points): 71 s on 4 vCPUs (Intel Xeon).", "r²SCAN+rVV10 single point (14 atoms, 128 k-points): 49 s on 4 vCPUs (Intel Xeon).", "Together these used 8.0 vCPU-minutes."]}}